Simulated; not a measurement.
{"formula": "ScHf4N5", "space_group": "R-3m", "property": "electric field gradients and quadrupole couplings", "method": {"name": "r²SCAN", "program": "dft", "known_error": "In our tests on 74 crystals, 83 quadrupole couplings of various elements lay typically 10% from the measured ones, and within 25% four times in five, though small ones can be far off."}, "notes": ["The gradients are for atoms at rest. Vzz is the tensor's principal value of largest size. A coupling is the size of eQVzz/h, for the isotope's tabulated quadrupole moment Q (Stone, IAEA, INDC(NDS)-0833, 2021). A site's number counts its element's sites in the structure's order.", "Spin–orbit coupling is left out, which can move the gradients at and beside Hf. In our tests it moved some heavy elements' by next to nothing, and Bi's in Bi₂Se₃ by over half.", "The remaining notes are on the crystal's structure and ground state.", "Another structure of this formula, one from Alexandria in space group I4/m, lies 11 meV per atom below the crystal."], "caution": "Some of these results are doubtful; see the notes after them.", "structure": {"cell": {"a": 3.196, "c": 39.115}, "sites": [["Sc", "3a", 0, 0, 0], ["Hf", "6c", 0, 0, 0.2002], ["Hf", "6c", 0, 0, 0.3997], ["N", "3b", 0, 0, 0.5], ["N", "6c", 0, 0, 0.0998], ["N", "6c", 0, 0, 0.2995]], "relaxed_in": "r²SCAN", "starting_structure": "a calculated one, made by putting other elements into a structure from the Materials Project or the Crystallography Open Database and relaxing it with the learned potential PET-OMat"}, "values": {"sites": {"Sc": {"Vzz_1e21_V_per_m2": 0.13, "asymmetry": 0.0, "Vzz_axis": "along c", "isotope": "45Sc", "quadrupole_coupling_size_MHz": 0.707, "highest_NQR_line_MHz": 0.151}, "Hf1": {"Vzz_1e21_V_per_m2": -0.28, "asymmetry": 0.0, "isotope": "177Hf", "quadrupole_coupling_size_MHz": 22.5, "highest_NQR_line_MHz": 4.81}, "Hf2": {"Vzz_1e21_V_per_m2": 0.37, "asymmetry": 0.0, "isotope": "177Hf", "quadrupole_coupling_size_MHz": 30.2, "highest_NQR_line_MHz": 6.48}, "N1": {"Vzz_1e21_V_per_m2": 0.05, "asymmetry": 0.0, "isotope": "14N", "quadrupole_coupling_size_MHz": 0.022, "highest_NQR_line_MHz": 0.017}, "N2": {"Vzz_1e21_V_per_m2": -0.03}, "N3": {"Vzz_1e21_V_per_m2": -0.04, "asymmetry": 0.0, "isotope": "14N", "quadrupole_coupling_size_MHz": 0.022, "highest_NQR_line_MHz": 0.016}}}, "ground_state": {"method": "r²SCAN", "program": "dft", "energy_above_hull_meV_per_atom": 22, "magnetic_order": "none"}, "notes_on_the_results": {"notes": ["At Hf1, Hf2, N1, N2 and N3, a coarser mesh of k-points may change the gradient by up to a quarter, or by 0.04 × 10²¹ V/m² where it is small.", "At N2 the asymmetry comes out as 0.00, and 14N's coupling and highest NQR line as 0.013 and 0.01 MHz. Only Vzz is given as a value, and it shows only that the gradient is near zero, since in a metal so small a one may be mostly the k-mesh's noise."]}, "run_times": {"this_property": ["r²SCAN single point with electric field gradients, 2 runs (10 atoms): 11 s (1,600 k-points) and 26 s (4,563 k-points) on 16 vCPUs (AMD EPYC)."]}}